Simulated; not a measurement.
{"material": "Ru(0001) on VB(101) (CrB structure)", "family": "metal films on borides", "design": {"metal": "Ru(0001)", "substrate": "VB(101)"}, "interface": "Ru(0001) on VB(101) (CrB structure)", "metal_structure": "hcp", "model": "A clean film on a clean face, at 0 K. It is strained to a common cell with at least six of its atoms to a layer, and never to a smaller one or a multiple of that, even where the two lattices match, so it usually meets the face at many different sites. The work of adhesion is the work to part them, or twice the metal's surface energy if that is less. The contact angle follows from it by the Young–Dupré equation.", "method": "r²SCAN+rVV10 with PAW at 450 eV, in the DFT code. The learned potential PET-MAD searched for the face's reconstruction and the film's placing, and DFT relaxed the lowest that it found, with the ceramic's lower half held and the film's outer layers rigid. There is no dipole correction. Each material's crystal and surface energy, and an insulator's band edges, were calculated once beforehand, and aren't among this design's timed runs.", "check_against_measurements": {"summary": "The work of adhesion was compared with published wetting, mostly read at second hand (Samsonov 1973, Passerone 2006 and 2007, and others). Nearly all is of liquid drops, whose works were divided by 0.78, the median ratio of the liquids' measured tensions to the calculated surface energies. On 18 pairs, changes were 1.21 J/m² off, against 1.36 for predicting none. All 18 were calculated to wet fully, though 13 were measured at over 90°, perhaps on oxidised faces. Each value is then twice the metal's surface energy, whatever the substrate. With one disputed pair, Cu on TiB₂, the method is no better than predicting no change. The height is unchecked. Those pairs are all on TiB₂, ZrB₂ and HfB₂, so the other borides are unchecked, as are films of Sb, Bi and compounds.", "properties": {"work of adhesion": {"bar": "missed, with an error in a change of 1.21 J/m² where at most 0.45 was allowed, and 55% of signs right where 80% were needed", "least_change_taken_as_resolved": "1.3 J/m²"}}}, "work_of_adhesion_J_per_m2": 4.8, "work_to_part_J_per_m2": 4.8, "work_to_part_before_sides_relax_J_per_m2": 6.17, "work_to_part_by_PET_MAD_J_per_m2": 4.04, "given_back_as_sides_relax_J_per_m2": {"film": 1.16, "ceramic": 0.21}, "contact_angle_degrees": 61, "metal_surface_energy_J_per_m2": 3.24, "ceramic_surface_energy_mean_of_both_faces_J_per_m2": 3.91, "first_layer_above_highest_ceramic_atom_angstrom": 1.57, "first_layer_to_nearest_ceramic_atom": {"Ru–V": {"least_angstrom": 2.23, "mean_angstrom": 2.54, "film_atoms": 21, "film_atoms_near_the_least": 13, "near_means_within_angstrom": 0.35}, "Ru–B": {"least_angstrom": 2.04, "mean_angstrom": 2.32, "film_atoms": 21, "film_atoms_near_the_least": 15, "near_means_within_angstrom": 0.35}}, "in_the_top_angstrom_of_a_cell_of_the_bare_face": "4 B and 2 V", "area_angstrom2": 135.2, "film_principal_strains": [0.0457, -0.0217], "angle_as_laid_between_film_shortest_in_plane_bond_and_face_shortest_repeat_degrees": 0.0, "k_mesh": [3, 2, 1], "crystals": ["VB is indexed in Cmcm, with a = 3.025 Å, b = 7.993 Å, c = 2.954 Å, as DFT relaxed it. It started from the Crystallography Open Database's entry 2107291, which PET-MAD relaxed first."], "structure_relaxed_by_PET_MAD": {"cell_angstrom": [[-8.457, 0.0, 0.0], [-4.228, -15.987, 0.0], [0.0, 0.0, 26.571]], "elements": ["V", "V", "V", "V", "V", "V", "V", "V", "B", "B", "B", "B", "B", "B", "B", "B", "V", "V", "V", "V", "V", "V", "V", "V", "B", "B", "B", "B", "B", "B", "B", "B", "V", "V", "V", "V", "V", "V", "V", "V", "B", "B", "B", "B", "B", "B", "B", "B", "V", "V", "V", "V", "V", "V", "V", "V", "B", "B", "B", "B", "B", "B", "B", "B", "V", "V", "V", "V", "B", "B", "B", "B", "V", "V", "V", "V", "B", "B", "B", "B", "V", "V", "V", "V", "V", "V", "V", "V", "B", "B", "B", "B", "B", "B", "B", "B", "V", "V", "V", "V", "V", "V", "V", "V", "B", "B", "B", "B", "B", "B", "B", "B", "V", "V", "V", "V", "V", "V", "V", "V", "B", "B", "B", "B", "B", "B", "B", "B", "Ru", "Ru", "Ru", "Ru", "Ru", "Ru", "Ru", "Ru", "Ru", "Ru", "Ru", "Ru", "Ru", "Ru", "Ru", "Ru", "Ru", "Ru", "Ru", "Ru", "Ru", "Ru", "Ru", "Ru", "Ru", "Ru", "Ru", "Ru", "Ru", "Ru", "Ru", "Ru", "Ru", "Ru", "Ru", "Ru", "Ru", "Ru", "Ru", "Ru", "Ru", "Ru", "Ru", "Ru", "Ru", "Ru", "Ru", "Ru", "Ru", "Ru", "Ru", "Ru", "Ru", "Ru", "Ru", "Ru", "Ru", "Ru", "Ru", "Ru", "Ru", "Ru", "Ru", "Ru", "Ru", "Ru", "Ru", "Ru", "Ru", "Ru", "Ru", "Ru", "Ru", "Ru", "Ru", "Ru", "Ru", "Ru", "Ru", "Ru", "Ru", "Ru", "Ru", "Ru"], "positions_angstrom": [[-7.904, -2.786, 5.536], [-3.676, -2.786, 5.536], [-7.904, -10.78, 5.536], [-3.676, -10.78, 5.536], [-5.79, -1.212, 5.536], [-1.561, -1.212, 5.536], [-5.79, -9.205, 5.536], [-10.018, -9.205, 5.536], [-7.862, -0.554, 5.5], [-3.634, -0.554, 5.5], [-7.862, -8.547, 5.5], [-3.634, -8.547, 5.5], [-5.748, -3.444, 5.5], [-1.52, -3.444, 5.5], [-5.748, -11.438, 5.5], [-9.977, -11.438, 5.5], [-6.819, -6.838, 6.544], [-2.591, -6.838, 6.544], [-6.819, -14.831, 6.544], [-11.048, -14.831, 6.544], [-4.705, -5.153, 6.545], [-8.934, -5.153, 6.545], [-4.705, -13.146, 6.545], [-8.934, -13.146, 6.545], [-6.813, -4.53, 6.384], [-2.584, -4.53, 6.384], [-6.813, -12.524, 6.384], [-11.041, -12.524, 6.384], [-4.698, -7.461, 6.384], [-8.927, -7.461, 6.384], [-4.698, -15.454, 6.384], [-8.927, -15.454, 6.384], [-5.725, -2.806, 7.592], [-1.497, -2.806, 7.592], [-5.725, -10.8, 7.592], [-9.954, -10.8, 7.592], [-7.839, -1.191, 7.592], [-3.611, -1.191, 7.592], [-7.839, -9.184, 7.592], [-3.611, -9.184, 7.592], [-5.718, -0.486, 7.57], [-1.49, -0.486, 7.57], [-5.718, -8.479, 7.57], [-9.947, -8.479, 7.57], [-7.833, -3.511, 7.57], [-3.604, -3.511, 7.57], [-7.833, -11.504, 7.57], [-3.604, -11.504, 7.57], [-4.645, -6.813, 8.627], [-8.873, -6.813, 8.627], [-4.645, -14.806, 8.627], [-8.873, -14.806, 8.627], [-6.759, -5.177, 8.627], [-2.53, -5.177, 8.627], [-6.759, -13.171, 8.627], [-10.987, -13.171, 8.627], [-4.645, -4.499, 8.627], [-8.873, -4.499, 8.627], [-4.645, -12.492, 8.627], [-8.873, -12.492, 8.627], [-6.759, -7.491, 8.627], [-2.53, -7.491, 8.627], [-6.759, -15.485, 8.627], [-10.987, -15.485, 8.627], [-7.789, -2.805, 9.706], [-3.568, -2.808, 9.724], [-7.792, -10.817, 9.716], [-3.56, -10.807, 9.698], [-7.786, -0.512, 9.705], [-3.559, -0.511, 9.717], [-7.789, -8.512, 9.685], [-3.558, -8.504, 9.7], [-5.675, -1.182, 9.723], [-1.452, -1.181, 9.721], [-5.672, -9.186, 9.701], [-9.908, -9.182, 9.71], [-5.671, -3.483, 9.702], [-1.446, -3.476, 9.717], [-5.674, -11.48, 9.704], [-9.894, -11.475, 9.71], [-6.705, -6.836, 10.739], [-2.471, -6.846, 10.775], [-6.706, -14.815, 10.767], [-10.93, -14.812, 10.755], [-4.588, -5.162, 10.775], [-8.814, -5.164, 10.739], [-4.583, -13.173, 10.71], [-8.817, -13.147, 10.784], [-6.702, -4.48, 10.73], [-2.479, -4.472, 10.748], [-6.718, -12.486, 10.73], [-10.926, -12.469, 10.724], [-4.591, -7.504, 10.742], [-8.824, -7.524, 10.722], [-4.599, -15.501, 10.724], [-8.828, -15.497, 10.743], [-5.644, -2.807, 11.854], [-1.409, -2.784, 11.873], [-5.634, -10.848, 11.889], [-9.875, -10.798, 11.918], [-7.756, -1.16, 11.879], [-3.53, -1.155, 11.914], [-7.743, -9.199, 11.8], [-3.536, -9.183, 11.835], [-5.658, -0.502, 11.85], [-1.398, -0.481, 11.86], [-5.624, -8.516, 11.816], [-9.842, -8.528, 11.858], [-7.73, -3.481, 11.822], [-3.532, -3.484, 11.871], [-7.742, -11.491, 11.879], [-3.518, -11.482, 11.801], [-4.577, -6.772, 12.814], [-8.768, -6.826, 12.744], [-4.527, -14.787, 12.733], [-8.804, -14.81, 12.766], [-6.713, -5.257, 12.749], [-2.363, -5.201, 12.773], [-6.626, -13.171, 12.754], [-10.893, -13.128, 12.766], [-4.562, -4.552, 12.888], [-8.757, -4.481, 12.814], [-4.524, -12.564, 12.697], [-8.726, -12.477, 12.996], [-6.675, -7.546, 12.8], [-2.435, -7.554, 12.893], [-6.629, -15.421, 12.891], [-10.928, -15.426, 12.892], [-4.353, -11.793, 14.591], [-5.769, -14.176, 14.781], [-7.22, -16.44, 14.655], [-1.511, -2.688, 14.727], [-3.084, -5.052, 14.943], [-4.305, -7.415, 15.057], [-5.691, -9.323, 13.909], [-7.229, -11.571, 14.571], [-8.445, -13.912, 14.812], [-9.989, -16.857, 14.14], [-3.933, -2.816, 14.01], [-5.635, -4.838, 14.807], [-7.097, -7.177, 14.796], [-8.635, -9.386, 14.11], [-9.944, -11.656, 14.64], [-11.29, -14.249, 14.8], [-4.312, -16.5, 14.614], [-7.504, -2.864, 13.94], [-8.624, -5.03, 14.814], [-1.596, -7.228, 14.835], [-2.862, -9.471, 14.197], [-4.34, -10.084, 16.586], [-5.745, -12.429, 16.732], [-7.165, -14.802, 16.845], [-5.756, -17.07, 16.763], [-2.979, -3.318, 16.812], [-4.404, -5.647, 16.96], [-5.874, -7.948, 16.913], [-7.166, -10.147, 16.76], [-8.577, -12.405, 16.835], [-9.923, -14.774, 16.859], [-8.657, -17.071, 16.735], [-5.758, -3.292, 16.816], [-7.145, -5.604, 16.867], [-8.558, -7.929, 16.834], [-9.982, -10.162, 16.801], [-2.942, -12.45, 16.769], [-4.325, -14.795, 16.851], [-11.321, -17.056, 16.698], [-8.526, -3.322, 16.777], [-1.536, -5.624, 16.889], [-2.81, -7.95, 16.952], [-4.343, -11.743, 18.944], [-5.752, -14.027, 18.944], [-7.162, -16.311, 18.944], [-1.524, -2.608, 18.944], [-2.933, -4.891, 18.944], [-4.343, -7.175, 18.944], [-5.752, -9.459, 18.944], [-7.162, -11.743, 18.944], [-8.571, -14.027, 18.944], [-9.98, -16.311, 18.944], [-4.343, -2.608, 18.944], [-5.752, -4.891, 18.944], [-7.162, -7.175, 18.944], [-8.571, -9.459, 18.944], [-9.98, -11.743, 18.944], [-11.39, -14.027, 18.944], [-4.343, -16.311, 18.944], [-7.162, -2.608, 18.944], [-8.571, -4.891, 18.944], [-1.524, -7.175, 18.944], [-2.933, -9.459, 18.944], [-4.343, -10.22, 21.071], [-5.752, -12.504, 21.071], [-7.162, -14.788, 21.071], [-5.752, -17.072, 21.071], [-2.933, -3.369, 21.071], [-4.343, -5.653, 21.071], [-5.752, -7.936, 21.071], [-7.162, -10.22, 21.071], [-8.571, -12.504, 21.071], [-9.98, -14.788, 21.071], [-8.571, -17.072, 21.071], [-5.752, -3.369, 21.071], [-7.162, -5.653, 21.071], [-8.571, -7.936, 21.071], [-9.98, -10.22, 21.071], [-2.933, -12.504, 21.071], [-4.343, -14.788, 21.071], [-11.39, -17.072, 21.071], [-8.571, -3.369, 21.071], [-1.524, -5.653, 21.071], [-2.933, -7.936, 21.071]]}, "structure_relaxed_by_DFT": {"cell_angstrom": [[-8.457, 0.0, 0.0], [-4.228, -15.987, 0.0], [0.0, 0.0, 26.571]], "elements": ["V", "V", "V", "V", "V", "V", "V", "V", "B", "B", "B", "B", "B", "B", "B", "B", "V", "V", "V", "V", "V", "V", "V", "V", "B", "B", "B", "B", "B", "B", "B", "B", "V", "V", "V", "V", "V", "V", "V", "V", "B", "B", "B", "B", "B", "B", "B", "B", "V", "V", "V", "V", "V", "V", "V", "V", "B", "B", "B", "B", "B", "B", "B", "B", "V", "V", "V", "V", "B", "B", "B", "B", "V", "V", "V", "V", "B", "B", "B", "B", "V", "V", "V", "V", "V", "V", "V", "V", "B", "B", "B", "B", "B", "B", "B", "B", "V", "V", "V", "V", "V", "V", "V", "V", "B", "B", "B", "B", "B", "B", "B", "B", "V", "V", "V", "V", "V", "V", "V", "V", "B", "B", "B", "B", "B", "B", "B", "B", "Ru", "Ru", "Ru", "Ru", "Ru", "Ru", "Ru", "Ru", "Ru", "Ru", "Ru", "Ru", "Ru", "Ru", "Ru", "Ru", "Ru", "Ru", "Ru", "Ru", "Ru", "Ru", "Ru", "Ru", "Ru", "Ru", "Ru", "Ru", "Ru", "Ru", "Ru", "Ru", "Ru", "Ru", "Ru", "Ru", "Ru", "Ru", "Ru", "Ru", "Ru", "Ru", "Ru", "Ru", "Ru", "Ru", "Ru", "Ru", "Ru", "Ru", "Ru", "Ru", "Ru", "Ru", "Ru", "Ru", "Ru", "Ru", "Ru", "Ru", "Ru", "Ru", "Ru", "Ru", "Ru", "Ru", "Ru", "Ru", "Ru", "Ru", "Ru", "Ru", "Ru", "Ru", "Ru", "Ru", "Ru", "Ru", "Ru", "Ru", "Ru", "Ru", "Ru", "Ru"], "positions_angstrom": [[-7.904, -2.786, 5.536], [-3.676, -2.786, 5.536], [-7.904, -10.78, 5.536], [-3.676, -10.78, 5.536], [-5.79, -1.212, 5.536], [-1.561, -1.212, 5.536], [-5.79, -9.205, 5.536], [-10.018, -9.205, 5.536], [-7.862, -0.554, 5.5], [-3.634, -0.554, 5.5], [-7.862, -8.547, 5.5], [-3.634, -8.547, 5.5], [-5.748, -3.444, 5.5], [-1.52, -3.444, 5.5], [-5.748, -11.438, 5.5], [-9.977, -11.438, 5.5], [-6.819, -6.838, 6.544], [-2.591, -6.838, 6.544], [-6.819, -14.831, 6.544], [-11.048, -14.831, 6.544], [-4.705, -5.153, 6.545], [-8.934, -5.153, 6.545], [-4.705, -13.146, 6.545], [-8.934, -13.146, 6.545], [-6.813, -4.53, 6.384], [-2.584, -4.53, 6.384], [-6.813, -12.524, 6.384], [-11.041, -12.524, 6.384], [-4.698, -7.461, 6.384], [-8.927, -7.461, 6.384], [-4.698, -15.454, 6.384], [-8.927, -15.454, 6.384], [-5.725, -2.806, 7.592], [-1.497, -2.806, 7.592], [-5.725, -10.8, 7.592], [-9.954, -10.8, 7.592], [-7.839, -1.191, 7.592], [-3.611, -1.191, 7.592], [-7.839, -9.184, 7.592], [-3.611, -9.184, 7.592], [-5.718, -0.486, 7.57], [-1.49, -0.486, 7.57], [-5.718, -8.479, 7.57], [-9.947, -8.479, 7.57], [-7.833, -3.511, 7.57], [-3.604, -3.511, 7.57], [-7.833, -11.504, 7.57], [-3.604, -11.504, 7.57], [-4.645, -6.813, 8.627], [-8.873, -6.813, 8.627], [-4.645, -14.806, 8.627], [-8.873, -14.806, 8.627], [-6.759, -5.177, 8.627], [-2.53, -5.177, 8.627], [-6.759, -13.171, 8.627], [-10.987, -13.171, 8.627], [-4.645, -4.499, 8.627], [-8.873, -4.499, 8.627], [-4.645, -12.492, 8.627], [-8.873, -12.492, 8.627], [-6.759, -7.491, 8.627], [-2.53, -7.491, 8.627], [-6.759, -15.485, 8.627], [-10.987, -15.485, 8.627], [-7.79, -2.808, 9.696], [-3.566, -2.812, 9.716], [-7.797, -10.818, 9.709], [-3.562, -10.811, 9.704], [-7.788, -0.512, 9.702], [-3.558, -0.516, 9.714], [-7.793, -8.505, 9.681], [-3.558, -8.499, 9.702], [-5.68, -1.184, 9.713], [-1.456, -1.177, 9.697], [-5.678, -9.182, 9.697], [-9.915, -9.177, 9.7], [-5.666, -3.481, 9.706], [-1.445, -3.482, 9.706], [-5.674, -11.482, 9.706], [-9.896, -11.476, 9.72], [-6.708, -6.824, 10.715], [-2.481, -6.835, 10.765], [-6.708, -14.824, 10.748], [-10.93, -14.82, 10.746], [-4.584, -5.15, 10.768], [-8.809, -5.164, 10.728], [-4.581, -13.178, 10.706], [-8.82, -13.159, 10.765], [-6.7, -4.472, 10.72], [-2.477, -4.462, 10.735], [-6.715, -12.487, 10.718], [-10.927, -12.468, 10.731], [-4.598, -7.508, 10.726], [-8.829, -7.521, 10.71], [-4.598, -15.51, 10.709], [-8.824, -15.511, 10.728], [-5.63, -2.804, 11.861], [-1.389, -2.78, 11.821], [-5.633, -10.854, 11.89], [-9.866, -10.803, 11.915], [-7.742, -1.163, 11.868], [-3.528, -1.17, 11.921], [-7.742, -9.197, 11.78], [-3.534, -9.168, 11.846], [-5.651, -0.513, 11.84], [-1.396, -0.498, 11.845], [-5.632, -8.518, 11.805], [-9.85, -8.534, 11.881], [-7.714, -3.46, 11.822], [-3.513, -3.467, 11.888], [-7.736, -11.497, 11.878], [-3.517, -11.489, 11.827], [-4.593, -6.764, 12.783], [-8.761, -6.807, 12.722], [-4.527, -14.804, 12.714], [-8.792, -14.831, 12.756], [-6.701, -5.239, 12.728], [-2.332, -5.167, 12.754], [-6.628, -13.195, 12.727], [-10.882, -13.153, 12.775], [-4.536, -4.541, 12.928], [-8.753, -4.415, 12.84], [-4.534, -12.602, 12.731], [-8.727, -12.509, 12.959], [-6.687, -7.535, 12.776], [-2.449, -7.504, 12.908], [-6.633, -15.428, 12.882], [-10.928, -15.42, 12.873], [-4.316, -11.726, 14.565], [-5.752, -14.152, 14.762], [-7.19, -16.468, 14.625], [-1.526, -2.765, 14.59], [-3.097, -5.072, 14.877], [-4.249, -7.428, 14.937], [-5.716, -9.328, 13.893], [-7.206, -11.602, 14.522], [-8.414, -13.936, 14.761], [-9.977, -16.764, 14.173], [-4.07, -2.795, 14.128], [-5.681, -4.918, 14.807], [-7.144, -7.225, 14.772], [-8.635, -9.416, 14.064], [-9.91, -11.656, 14.616], [-11.363, -14.228, 14.767], [-4.287, -16.516, 14.538], [-7.428, -2.866, 13.99], [-8.588, -5.066, 14.792], [-1.532, -7.283, 14.829], [-2.833, -9.508, 14.145], [-4.324, -10.158, 16.702], [-5.718, -12.464, 16.718], [-7.148, -14.83, 16.811], [-5.727, -17.113, 16.711], [-2.93, -3.363, 16.773], [-4.367, -5.688, 16.913], [-5.8, -7.991, 16.856], [-7.154, -10.183, 16.738], [-8.567, -12.463, 16.811], [-9.922, -14.826, 16.79], [-8.63, -17.117, 16.714], [-5.749, -3.335, 16.77], [-7.141, -5.655, 16.844], [-8.544, -7.989, 16.837], [-9.967, -10.207, 16.791], [-2.919, -12.488, 16.744], [-4.332, -14.822, 16.843], [-11.323, -17.101, 16.681], [-8.554, -3.364, 16.749], [-1.537, -5.67, 16.841], [-2.855, -7.996, 16.915], [-4.332, -11.781, 18.876], [-5.741, -14.064, 18.876], [-7.151, -16.348, 18.876], [-1.513, -2.645, 18.876], [-2.922, -4.929, 18.876], [-4.332, -7.213, 18.876], [-5.741, -9.497, 18.876], [-7.151, -11.781, 18.876], [-8.56, -14.064, 18.876], [-9.97, -16.348, 18.876], [-4.332, -2.645, 18.876], [-5.741, -4.929, 18.876], [-7.151, -7.213, 18.876], [-8.56, -9.497, 18.876], [-9.97, -11.781, 18.876], [-11.379, -14.064, 18.876], [-4.332, -16.348, 18.876], [-7.151, -2.645, 18.876], [-8.56, -4.929, 18.876], [-1.513, -7.213, 18.876], [-2.922, -9.497, 18.876], [-4.332, -10.258, 21.004], [-5.742, -12.542, 21.004], [-7.151, -14.826, 21.004], [-5.742, -17.11, 21.004], [-2.923, -3.407, 21.004], [-4.332, -5.69, 21.004], [-5.742, -7.974, 21.004], [-7.151, -10.258, 21.004], [-8.56, -12.542, 21.004], [-9.97, -14.826, 21.004], [-8.56, -17.11, 21.004], [-5.742, -3.407, 21.004], [-7.151, -5.69, 21.004], [-8.56, -7.974, 21.004], [-9.97, -10.258, 21.004], [-2.923, -12.542, 21.004], [-4.332, -14.826, 21.004], [-11.379, -17.11, 21.004], [-8.56, -3.407, 21.004], [-1.513, -5.69, 21.004], [-2.923, -7.974, 21.004]]}, "run_times": ["search of a film's placings with PET-MAD (212 atoms): 149 s on 16 vCPUs (AMD EPYC).", "r²SCAN+rVV10 relaxation of a slab, 6 runs (84 to 212 atoms): 80 to 2,602 s each on 16 vCPUs (Intel Xeon)."]}